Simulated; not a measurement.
{"formula": "CaNpVO6", "space_group": "C2/c", "property": "band gap", "method": {"name": "HSE06, without phonons or spin–orbit coupling", "program": "dft", "known_error": "We have no test on such magnets, and in our tests on four magnetic dioxides of actinides HSE06 missed the measured gap by 0.3 eV on average."}, "notes": ["Whether the gap is direct is judged in the zone of the magnetic cell, which is twice as large as the crystal's primitive cell and folds its bands.", "Spin–orbit coupling, which is left out, splits a partly filled f shell, and may change this gap markedly.", "The remaining notes are on the crystal's structure and ground state.", "A partly filled 5f shell has several states in r²SCAN, and a calculation can end in one that is up to 0.1 eV per atom above the lowest, with another gap and another ranking of the magnetic orders. An order of the 5f electrons can distort a crystal far more here than it really does: in our tests it strained a cubic one by 3.5%.", "The ground state's moments on neptunium are the spins alone, without the orbital moments that spin–orbit coupling brings. The real moments on neptunium, and their order, may be quite different, or they may vanish.", "r²SCAN puts the filled 5f levels of neptunium too high and the empty ones too low, so the real gap may be much wider than r²SCAN's, as it was by 1.5 to 2 eV in our tests of three dioxides.", "r²SCAN can choose the wrong magnetic order, or give one to a crystal that really has none."], "caution": "The crystal's structure or ground state is in some doubt; see the notes after the results.", "structure": {"cell": {"a": 4.611, "b": 11.653, "c": 9.996, "beta": 97.74}, "sites": [["Ca", "4a", 0, 0, 0], ["Np", "4e", 0, 0.3154, 0.25], ["V", "4e", 0, 0.5837, 0.25], ["O", "8f", 0.1404, 0.4886, 0.1445], ["O", "8f", 0.1757, 0.1738, 0.6207], ["O", "8f", 0.2158, 0.1533, 0.1557]], "relaxed_in": "r²SCAN", "starting_structure": "a calculated one from the Alexandria database"}, "values": {"band_gap_eV": 3.43, "gap_type": "indirect", "least_direct_gap_eV": 3.48, "band_gap_with_spin_orbit_eV": null}, "ground_state": {"method": "r²SCAN", "program": "dft", "energy_above_hull_meV_per_atom": 67, "band_gap_eV": 1.53, "band_gap_with_spin_orbit_eV": 1.4, "magnetic_order": "antiferromagnetic", "kind_of_order_is_decided_in_this_method": false}, "notes_on_the_results": {"notes": ["HSE06 with spin–orbit coupling isn't set up here for magnets. The change that the coupling makes in r²SCAN would leave a gap of 3.30 eV, but what it does to this partly filled shell there needn't hold in HSE06.", "The remaining notes are on the crystal's structure and ground state.", "The crystal's relaxation began in space group P-31c with 18 atoms in the primitive cell, and didn't keep that symmetry.", "The magnetic order is undecided, since a start with parallel spins from this structure ends lower.", "Against the structure on which the magnetic orders were first compared, the lowest one's relaxation strains the crystal by up to 24.8% and shifts atoms by up to 0.83 Å.", "Relaxed from the crystal's structure, a start with parallel spins ends as low or lower, so the magnetic order is in doubt.", "The magnetic order is in doubt, since the runs that ranked the orders may have filled the orbitals differently.", "The ground state's band edges weren't searched for again with spin–orbit coupling, so its gap with that may be too wide."]}, "run_times": {"this_property": ["HSE06 single point with band energies, 2 runs (36 atoms, 20 k-points, bands at 7 k-points, spin-polarised): 13 min each on 32 vCPUs (Intel Xeon).", "PBEsol+U single point, 2 runs (36 atoms, 6 k-points, spin-polarised): 36 to 71 s each on 4 vCPUs (Intel Xeon).", "PBEsol+U search for the lowest filling of the orbitals (36 atoms, 6 k-points, spin-polarised, light settings): 5.6 min on 4 vCPUs (Intel Xeon).", "Together these used 15 vCPU-hours."]}}